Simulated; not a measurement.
{"formula": "Ba2PdAu3Al4", "space_group": "P-4m2", "property": "electric field gradients and quadrupole couplings", "method": {"name": "r²SCAN", "program": "dft", "known_error": "In our tests on 74 crystals, 83 quadrupole couplings of various elements lay typically 10% from the measured ones, and within 25% four times in five, though small ones can be far off."}, "notes": ["Spin–orbit coupling is left out, which can move the gradients at and beside Au. In our tests it moved some heavy elements' by next to nothing, and Bi's in Bi₂Se₃ by over half."], "caution": "Some of these results are doubtful; see the notes after them.", "structure": {"cell": {"a": 4.607, "c": 10.538}, "sites": [["Ba", "2g", 0, 0.5, 0.2467], ["Pd", "1a", 0, 0, 0], ["Au", "1b", 0.5, 0.5, 0], ["Au", "2g", 0, 0.5, 0.6267], ["Al", "1c", 0.5, 0.5, 0.5], ["Al", "1d", 0, 0, 0.5], ["Al", "2g", 0, 0.5, 0.8872]], "relaxed_in": "r²SCAN", "starting_structure": "a calculated one from the Alexandria database"}, "values": {"sites": null}, "ground_state": {"method": "r²SCAN", "program": "dft", "energy_above_hull_meV_per_atom": 77, "magnetic_order": "none"}, "notes_on_the_results": {"notes": ["The gradients are for atoms at rest. Vzz is the tensor's principal value of largest size, in 10²¹ V/m², and η its asymmetry. C_Q is the size of eQVzz/h, for ¹⁹⁷Au, which has spin 3/2 and Q = +547 mb (Stone, IAEA, INDC(NDS)-0833, 2021). A site's number counts its element's sites in the structure's order. None is given as a value, since a gradient at Au didn't settle.", "At Au1, Vzz = +19.7 along c and η = 0, so ¹⁹⁷Au has C_Q = 260 MHz and its NQR line at 130 MHz.", "The gradient at Au2 didn't settle, since its Vzz of about −0.64 changes by 0.46 on a coarser mesh of k-points.", "By Löwdin's projections, Au1's d orbitals hold 9.59 electrons, and dxy + dx²−y² − (dxz + dyz)/2 − dz² is −0.02, with z along the axis of Vzz. These counts move charge from anions to cations, so they compare only between sites with like neighbours, and to about 0.03 electron. A positive imbalance makes Vzz more positive, but uneven p orbitals, which aren't counted, often outweigh it.", "Vzz at other sites: Ba −1.99, Pd +9.17, Al1 −0.26, Al2 −0.46, Al3 +0.33.", "At another element's site that isn't called unsure, a coarser mesh of k-points may change the gradient by up to a quarter, or by 0.04 × 10²¹ V/m² where it is small."]}, "run_times": {"this_property": ["r²SCAN single point with electric field gradients (10 atoms, 1,800 k-points, 800 eV cutoff): 73 s on 16 vCPUs (AMD EPYC).", "r²SCAN single point with electric field gradients (10 atoms, 784 k-points, 800 eV cutoff): 2.3 min on 4 vCPUs (AMD EPYC).", "r²SCAN single point (10 atoms, 384 k-points): 35 s on 4 vCPUs (AMD EPYC).", "Together these used 31 vCPU-minutes."]}}